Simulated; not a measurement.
{"formula": "CuFeS2", "space_group": "I-42d", "property": "Bader charges", "method": {"name": "r²SCAN, with Bader's analysis of the density", "program": "our DFT code", "known_error": "In our tests on over 100 crystals, our DFT code's and VASP's mean charges of an element differed by 0.01 e in the median, and by about 0.3 e at most, in perchlorates, where our DFT code's match a calculation with all the electrons."}, "notes": ["A Bader charge is not an oxidation state: in a salt it's usually smaller, and in an alloy it also counts how the atoms share the space.", "Our own script averages the atoms' charges, and gives any maximum of the density on a bond between two like atoms of a non-metal or metalloid to those atoms.", "The remaining notes are on the crystal's structure and ground state.", "r²SCAN's large moments can open a gap in a chalcogenide or pnictide of Fe, Co or Ni that is really a metal, as FeSe is, though a real gap may also be over twice as wide.", "r²SCAN can choose the wrong magnetic order, or give one to a crystal that really has none."], "structure": {"cell": {"a": 5.262, "c": 10.398}, "sites": [["Cu", "4a", 0, 0, 0], ["Fe", "4b", 0, 0, 0.5], ["S", "8d", 0.2548, 0.25, 0.125]], "relaxed_in": "r²SCAN", "starting_structure": "a measured one from the Crystallography Open Database"}, "values": {"mean_charges_e": {"Cu": 0.6, "Fe": 1.17, "S": -0.89}, "mean_basin_volumes_Å3": {"Cu": 13.2, "Fe": 11.9, "S": 23.5}}, "ground_state": {"method": "r²SCAN", "program": "our DFT code", "energy_above_hull_meV_per_atom": 0, "magnetic_order": "antiferromagnetic"}, "run_times": {"this_property": ["Our DFT code, r²SCAN single point with Bader charges (8 atoms, 245 k-points, spin-polarised): 38 s on 4 vCPUs (AMD EPYC)."]}}